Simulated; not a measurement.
{"step": "ScCp2Cl* → Sc(cyclo[CCHCHCHCH])CpCl* + H*", "abbreviations": {"Cp": "cyclopentadienyl, C5H5"}, "face": "ScSi(010)", "about": "Part of a network of reactions for the thermal atomic layer deposition of ScSi on itself. The slab was cut from the crystal at rev-vdW-DF2's lattice (a = 3.975, b = 9.870, c = 3.658 Å), and is 7.6 Å thick, with its lowest 50% of atoms held and Sc and Si outermost. In rev-vdW-DF2 it had the lowest surface energy of 26 endings of 9 low-index faces that aren't polar, each in its smallest cell, at chemical potentials midway between those of the film's equilibria with its two neighbouring solids. In rev-vdW-DF2's tests of this slab with Cl, CO and an adatom, a finer k-mesh than the energies' moved an energy of adsorption by up to 0.01 eV (0.6%), a wider cell (where the site was the same) by 0.007 eV (0.3%), and more held layers by 0.02 eV (1.1%), where the percentages are of those energies' mean size. Its low work function can bring the program's warning of density in the vacuum, but 7.5 Å more vacuum moved the energies of HN(CH₃)₂, CH₃ and Br by at most 0.001 eV (0.1% of their binding).", "method": "Plane-wave PAW DFT in our DFT code. rev-vdW-DF2 made the structures and vibrations, from starts that learned potentials proposed, and r²SCAN+rVV10, optB88-vdW and RPBE are single points on those structures. optB88-vdW is close kin to rev-vdW-DF2, so their agreement shows little, and RPBE has no dispersion, so it binds large fragments too weakly. A star marks what is adsorbed. Each fragment is alone in its cell on a clean face, where a film that grows is crowded and rough. Energies are electronic, with no zero-point energy unless they say so. The slab is Sc44Si44, with its lowest 44 atoms held, in a cell of 1.60 nm² by 27.5 Å, with a dipole correction. Its k-mesh is 2×2 shifted for structures and 2×2 shifted for energies, which are extrapolated from a Gaussian smearing of 0.2 eV. Each energy had a search for lower electronic states. rev-vdW-DF2's also tested for a magnet, and the other methods have spin only where it found one. Wavenumbers are with the slab held still, so by the reduced mass the stretch of a bond to one of its atoms is too low, by up to about half where that atom is much the lighter. Reactants and products are each at their lowest found, and apart, from runs that aren't among those timed here. For a metal complex that any cycle doses, a whole silane, H2, O2, O3 and N2O, that is only among the forms in which it lands from the gas. Free molecules and solids were relaxed in rev-vdW-DF2 too, in cells and meshes of their own, and each method has one cutoff for them and the slab. Atoms count as bonded within 1.22 times the sum of their covalent radii plus 0.1 Å, and hollows of different stacking aren't told apart.", "search": "The learned potential PET-MAD began 18 scans and 40 guesses with the bonds half made, and refined the lowest, which it also tried at 24 other places. Another learned potential climbed from 32 copies of the lowest tops. DFT tried 3 of the lowest paths, and a lower one may exist. Moves between sites and conformers are taken to be faster than the step. One calculator jumped between all these structures, which is the likely cause of any warning on its trajectory's energy.", "known_errors": ["Against 15 barriers of small molecules on Ru, Rh, Ir and NiAl, derived from measurements (three are those of functionals that match molecular beams, one of them RPBE), the mean absolute error was 0.41 eV (46% of the mean size) in rev-vdW-DF2, 0.50 (55%) in r²SCAN+rVV10, 0.35 (39%) in optB88-vdW and 0.16 (18%) in RPBE. On average rev-vdW-DF2 put the 7 from the gas 0.56 eV (77%) too low, the 5 splittings on the surface 0.29 eV (31%) too low and the 3 recombinations 0.28 eV (22%) too high. In rev-vdW-DF2, 29 differences between them of over 0.2 eV (0.87 on average) were 58% off, and 86% had the right sign. So rev-vdW-DF2 missed our pass mark (0.2 eV and 25%, with differences under 50% off and 85% right in sign). RPBE met it. Trends between faces are barely tested. No measured case had a halogen, a precursor or a large ligand, or was on Mo or a silicide.", "In all 26 whole reactions that were checked against tabulated enthalpies (of metal halides, carbonyls and RuO₄), all four methods put the way from the gaseous precursor to the film too far uphill, by a mean 1.6 to 1.9 eV a molecule (47% to 57% of the mean size). Their spread doesn't show this error, and how it's shared among the steps is unknown.", "A random 162 steps were searched again on PET-MAD alone, about three times as hard and from another seed. In rev-vdW-DF2 its top was over 0.1 eV lower (about 14% of a typical barrier) in 24, and that much higher in 11. Only 10 of the lower ones were converged saddles that lead to the products, and those were at most 0.5 eV lower.", "As a test of the program alone, VASP made r²SCAN+rVV10 single points on the same structures for 1099 steps of smaller fragments without spin. Its barriers differed from our DFT code's by a mean 0.004 eV (0.6% of their mean size), and by at most 0.03."], "outcome": "The top is a saddle that was converged on DFT's forces, with a negative curvature along its mode. DFT relaxations from its two sides gave the structures before and after it. Those could stop at 0.05 eV/Å, so either may be a shelf and no true minimum.", "top_above_the_reactants_eV": {"rev-vdW-DF2": 0.63, "r²SCAN+rVV10": 0.66, "optB88-vdW": 0.66, "RPBE": 0.74, "range": "0.11 eV, 16% of their mean size (0.03 eV without RPBE)"}, "top_above_the_free_molecule_eV": {"rev-vdW-DF2": -1.83, "r²SCAN+rVV10": -1.89, "optB88-vdW": -1.92, "RPBE": 0.08, "range": "2.00 eV, 140% of their mean size (0.09 eV without RPBE)", "signs": "differ, but only by RPBE's"}, "reaction_energy_eV": {"rev-vdW-DF2": -0.56, "r²SCAN+rVV10": -0.61, "optB88-vdW": -0.59, "RPBE": -0.43, "range": "0.18 eV, 33% of their mean size (0.05 eV without RPBE)", "signs": "agree"}, "rates": {"about": "By transition-state theory, at kT/h over the highest in free energy of the top and the two sides, with no tunnelling, diffusion or count of equivalent paths. Where two fragments meet, a constant is per site, and is to be multiplied by both coverages. The adsorbate's atoms vibrate harmonically on a rigid slab, with imaginary modes and those under 50 cm⁻¹ raised to that, which understates the entropy of what is loosely bound.", "°C": [200, 300, 400], "forward": {"rev-vdW-DF2_zero_point_change_to_the_top_eV": -0.19, "rev-vdW-DF2_prefactor_over_the_top_at_300_°C_per_s": "5.1e+12", "log10_rate_constant_per_s": {"rev-vdW-DF2": [7.9, 8.8, 9.5], "r²SCAN+rVV10": [7.6, 8.6, 9.3], "optB88-vdW": [7.7, 8.6, 9.3], "RPBE": [6.8, 7.9, 8.7], "range": [1.1, 0.9, 0.8], "range_without_RPBE": [0.3, 0.2, 0.2]}}, "backward": {"rev-vdW-DF2_zero_point_change_to_the_top_eV": -0.04, "rev-vdW-DF2_prefactor_over_the_top_at_300_°C_per_s": "1.7e+13", "log10_rate_constant_per_s": {"rev-vdW-DF2": [0.9, 3.1, 4.6], "r²SCAN+rVV10": [0.1, 2.4, 4.1], "optB88-vdW": [0.3, 2.6, 4.3], "RPBE": [1.3, 3.4, 4.9], "range": [1.2, 1.0, 0.8], "range_without_RPBE": [0.8, 0.7, 0.5]}}, "from_the_gas": {"about": "Of an ideal gas that is trapped at every collision, and then either leaves or takes this step, on 15 sites a nm².", "collisions_per_site_and_s_at_10_Pa": [5600.0, 5100.0, 4700.0], "log10_chance_per_collision": {"rev-vdW-DF2": [0.0, 0.0, 0.0], "r²SCAN+rVV10": [0.0, 0.0, 0.0], "optB88-vdW": [0.0, 0.0, 0.0], "RPBE": [-4.9, -5.0, -4.9], "range": [4.9, 5.0, 4.9], "range_without_RPBE": [0.0, 0.0, 0.0]}}}, "in_rev-vdW-DF2": {"apart": {"ScCp2Cl*": "Sc to 3 Sc and 1 Si; C to 1 Sc (×3); H to 1 Sc (×2); Cl to 1 Sc", "Sc(cyclo[CCHCHCHCH])CpCl*": "Sc to 3 Sc and 1 Si; C to 1 Sc (×4); C to 2 Sc; H to 1 Sc; Cl to 1 Sc", "H*": "H to 2 Sc"}, "along_the_path": {"before": {"eV_against_the_top_on_the_structures_mesh": -0.64, "parting_C20–H21_Å": 1.11, "bonded": "Sc to 3 Sc and 1 Si; C to 1 Sc (×3); H to 1 Sc (×2); Cl to 1 Sc"}, "top": {"eV_against_the_top_on_the_structures_mesh": 0.0, "parting_C20–H21_Å": 1.62, "bonded": "Sc to 3 Sc and 1 Si; C to 1 Sc (×4); H to 1 Sc (×3); Cl to 1 Sc"}, "after": {"eV_against_the_top_on_the_structures_mesh": -0.5, "parting_C20–H21_Å": 2.61, "bonded": "Sc to 3 Sc and 1 Si; C to 1 Sc (×4); H to 1 Sc (×2); H to 2 Sc and 1 Si; Cl to 1 Sc"}}, "at_the_top": {"bonds_to_the_slab_Å": {"Sc1–Si(s)": [2.91], "Sc1–Sc(s)": [3.47, 3.54, 3.69], "C6–Sc(s)": [2.59], "H7–Sc(s)": [2.28], "C8–Sc(s)": [2.63], "C18–Sc(s)": [2.67], "H19–Sc(s)": [2.24], "C20–Sc(s)": [2.24], "H21–Sc(s)": [1.98], "Cl22–Sc(s)": [2.47]}, "own_bonds_Å": {"Sc1–C2": 2.54, "Sc1–C4": 2.53, "C2–C4": 1.42, "Sc1–C6": 2.56, "C4–C6": 1.41, "Sc1–C8": 2.58, "C6–C8": 1.43, "Sc1–C10": 2.56, "C2–C10": 1.41, "C8–C10": 1.42, "Sc1–C12": 2.51, "Sc1–C14": 2.51, "C12–C14": 1.42, "Sc1–C16": 2.49, "C14–C16": 1.41, "Sc1–C18": 2.44, "C16–C18": 1.43, "Sc1–C20": 2.52, "C12–C20": 1.43, "C18–C20": 1.46, "Sc1–Cl22": 2.66}, "bader_charge_e": -1.32, "bader_charges_e": {"Sc1": 1.57, "C2": -0.12, "C4": -0.13, "C6": -0.27, "C8": -0.26, "C10": -0.1, "C12": -0.16, "C14": -0.14, "C16": -0.13, "C18": -0.32, "C20": -0.45, "Cl22": -0.76}, "work_function_eV": {"clean": 2.94, "with_it": 3.18}, "d_band_centre_of_the_bonded_atoms_when_clean_eV": 1.38, "largest_move_of_a_slab_atom_Å": 0.15, "wavenumbers_cm-1": "1086i 52 62 68 99 111 114 137 158 163 182 209 221 227 241 260 289 299 322 543 580 588 594 627 690 699 764 770 783 797 818 829 832 838 847 866 878 992 1007 1034 1036 1055 1065 1101 1104 1124 1130 1220 1265 1274 1323 1354 1367 1373 1402 1428 1438 2856 2923 2970 3094 3113 3133 3136 3149 3160", "structure_Å": "Sc1 0.00 0.00 2.51; C2 -1.50 0.14 4.57; H3 -1.03 -0.03 5.53; C4 -2.05 -0.86 3.72; H5 -2.11 -1.93 3.93; C6 -2.55 -0.22 2.57; H7 -3.15 -0.76 1.81; C8 -2.29 1.18 2.68; H9 -2.64 1.99 2.03; C10 -1.63 1.38 3.92; H11 -1.29 2.34 4.30; C12 2.39 -0.44 3.15; H13 3.07 0.41 3.16; C14 1.60 -0.84 4.26; H15 1.60 -0.39 5.25; C16 0.80 -1.94 3.85; H17 0.12 -2.50 4.48; C18 1.08 -2.19 2.47; H19 0.90 -3.18 2.01; C20 2.12 -1.28 2.02; H21 3.15 -2.14 1.12; Cl22 0.94 2.49 2.56; Si(s) 0.17 0.10 -0.39; Sc(s) 0.53 2.77 0.14; Sc(s) -2.44 0.60 0.12; Sc(s) -0.09 -2.58 0.09; Sc(s) 2.85 -0.49 0.06"}}, "notes": ["Whatever has over nine atoms other than H is in a wider cell than the rest. Each energy is taken against its own cell's clean slab."], "run_times": ["a search for a fragment's poses with the learned potential PET-MAD (110 atoms): 1,942 s on 16 vCPUs (Intel Xeon).", "a search for a step's saddles with the learned potential PET-MAD (110 atoms): 2,134 s on 16 vCPUs (Intel Xeon).", "rev-vdW-DF2 search for a saddle and its ends in our DFT code, with the learned potential PET-MAD choosing the steps (110 atoms): 1,606 s on 16 vCPUs (Intel Xeon).", "rev-vdW-DF2 relaxation of a slab in our DFT code (88 atoms): 95 s on 16 vCPUs (Intel Xeon).", "rev-vdW-DF2 single point on a slab in our DFT code, with a search for lower electronic states, 3 runs (88 to 110 atoms): 34 to 325 s each on 16 vCPUs (AMD EPYC, Intel Xeon).", "r²SCAN+rVV10 single point on a slab in our DFT code, with a search for lower electronic states, 2 runs (88 to 110 atoms): 158 to 173 s each on 16 vCPUs (AMD EPYC, Intel Xeon).", "optB88-vdW single point on a slab in our DFT code, with a search for lower electronic states, 2 runs (88 to 110 atoms): 49 s each on 16 vCPUs (AMD EPYC).", "RPBE single point on a slab in our DFT code, with a search for lower electronic states, 2 runs (88 to 110 atoms): 29 to 48 s each on 16 vCPUs (AMD EPYC, Intel Xeon).", "searches for saddles and their ends with a learned potential, and not DFT (110 atoms): 20 s on one shared H100.", "rev-vdW-DF2 force constants of an adsorbate by finite differences in our DFT code, 4 runs (110 atoms): 936 to 2,542 s each on 16 vCPUs (AMD EPYC, Intel Xeon)."]}